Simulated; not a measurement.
{"formula": "LiAc4CuO8", "space_group": "Cmmm", "property": "electric field gradients and quadrupole couplings", "method": {"name": "r²SCAN", "program": "dft", "known_error": "In our tests on 74 crystals, 83 quadrupole couplings of various elements lay typically 10% from the measured ones, and within 25% four times in five, though small ones can be far off."}, "notes": ["The gradients are for atoms at rest. Vzz is the tensor's principal value of largest size. A coupling is the size of eQVzz/h, for the isotope's tabulated quadrupole moment Q (Stone, IAEA, INDC(NDS)-0833, 2021). A site's number counts its element's sites in the structure's order.", "We haven't compared a gradient at Ac1 and Ac2 with measurement, so the known error doesn't cover it.", "The values leave out spin–orbit coupling.", "The remaining notes are on the crystal's structure and ground state.", "In our tests on oxides and fluorides of Cu or Ag that is beyond divalent, the gap in r²SCAN was typically 45 to 65% narrower than HSE06's, which may itself be too wide."], "values": {"sites": {"Li": {"Vzz_1e21_V_per_m2": 0.36, "asymmetry": 0.01, "isotope": "7Li", "quadrupole_coupling_size_MHz": 0.346, "highest_NQR_line_MHz": 0.173}, "Cu": {"Vzz_1e21_V_per_m2": -10.6, "asymmetry": 0.0, "Vzz_axis": "along b", "isotope": "63Cu", "quadrupole_coupling_size_MHz": 56.2, "highest_NQR_line_MHz": 28.1}, "Ac1": {"Vzz_1e21_V_per_m2": 14.6, "asymmetry": 0.1}, "Ac2": {"Vzz_1e21_V_per_m2": 13.9, "asymmetry": 0.05}, "O1": {"Vzz_1e21_V_per_m2": 1.1, "asymmetry": 0.08, "isotope": "17O", "quadrupole_coupling_size_MHz": 0.681, "highest_NQR_line_MHz": 0.204}, "O2": {"Vzz_1e21_V_per_m2": 13.5, "asymmetry": 0.26, "isotope": "17O", "quadrupole_coupling_size_MHz": 8.35, "highest_NQR_line_MHz": 2.47}}}, "structure": {"cell": {"a": 5.838, "b": 13.05, "c": 5.84}, "sites": [["Li", "2a", 0, 0, 0], ["Cu", "2c", 0.5, 0, 0.5], ["Ac", "4i", 0, 0.3536, 0], ["Ac", "4j", 0, 0.1473, 0.5], ["O", "8m", 0.25, 0.25, 0.2485], ["O", "8o", 0.2707, 0, 0.2711]], "relaxed_in": "r²SCAN", "starting_structure": "a guess, made by putting other elements into another crystal's structure, and relaxing or resizing it with learned potentials"}, "ground_state": {"method": "r²SCAN", "program": "dft", "energy_above_hull_meV_per_atom": 14, "magnetic_order": "none"}, "notes_on_the_results": {"notes": ["By Löwdin's projections, Cu's d orbitals hold 9.19 electrons, and dxy + dx²−y² − (dxz + dyz)/2 − dz² is −0.63, with z along the axis of Vzz. These counts move charge from anions to cations, so they compare only between sites with like neighbours, and to about 0.03 electron. A positive imbalance makes Vzz more positive, but uneven p orbitals, which aren't counted, often outweigh it."]}, "run_times": {"this_property": ["r²SCAN single point with electric field gradients (14 atoms, 200 k-points): 19 s on 4 vCPUs (AMD EPYC).", "r²SCAN single point (14 atoms, 200 k-points): 63 s on 4 vCPUs (Intel Xeon).", "Together these used 5.5 vCPU-minutes."]}}